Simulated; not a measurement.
{"formula": "TlSrInCl6", "space_group": "P-31c", "property": "band gap", "method": {"name": "HSE06, without phonons or spin–orbit coupling, but for the values that name the coupling", "program": "dft"}, "notes": ["HSE06's band edges were sought on its k-mesh, at points where the ground state's bands lie at or near their edges, and where its own levels pointed to a narrower gap. So a place that symmetry doesn't fix is usually taken from those bands, and is only rough.", "The change that spin–orbit coupling makes to the gap is from HSE06 made self-consistent with it.", "In our tests on five halides of Tl or Pb, HSE06's gap with the coupling was 0.4 to 1.0 eV narrower than the measured one.", "Coordinates of k are in the reciprocal axes of the conventional cell."], "structure": {"cell": {"a": 7.173, "c": 12.66}, "sites": [["Tl", "2b", 0, 0, 0], ["Sr", "2c", "1/3", "2/3", 0.25], ["In", "2d", "2/3", "1/3", 0.25], ["Cl", "12i", 0.0379, 0.3884, 0.6335]], "relaxed_in": "r²SCAN+rVV10", "starting_structure": "a calculated one from the Alexandria database"}, "values": {"band_gap_eV": 4.24, "gap_type": "indirect", "valence_top_at": "near k = (0.33, 0.33, 0.43)", "conduction_bottom_at": "M", "least_direct_gap_eV": 4.31, "least_direct_gap_at": "Γ", "band_gap_with_spin_orbit_eV": 4.18, "least_direct_gap_with_spin_orbit_eV": 4.25}, "ground_state": {"method": "r²SCAN+rVV10", "program": "dft", "energy_above_hull_meV_per_atom": 53, "band_gap_eV": 3.62, "band_gap_with_spin_orbit_eV": 3.56, "magnetic_order": "none"}, "notes_on_the_results": {"on_the_method": {"known_error": "In our tests on ten ionic halides to which it gave 4 to 6 eV, HSE06 was 1.1 to 2.6 eV narrower than the measured band gap."}}, "run_times": {"this_property": ["HSE06 single point with band energies, 2 runs (18 atoms, 12 k-points): 22 s (bands at 1 k-point) and 47 s (bands at 4 k-points) on 16 vCPUs (Intel Xeon).", "HSE06+SOC single point with band energies (18 atoms, 12 k-points, bands at 1 k-point): 2.5 min on 32 vCPUs (Intel Xeon).", "Together these used 97 vCPU-minutes."]}}